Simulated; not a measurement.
{"formula": "NiAsP", "space_group": "P2_1/c", "property": "plasma frequency and Fermi velocity", "method": {"name": "r²SCAN", "program": "The DFT code and BoltzTraP2 26.3.1", "known_error": "In our tests on 28 metals, its plasma frequencies missed the measured ones by 13% in the median and were mostly too high, most of all in the magnets Fe and FeSn, at 1.7 and 2.6 times the measured."}, "notes": ["BoltzTraP2 interpolated the bands from 2353 irreducible k-points. The sums over the Fermi surface are at 300 K, without spin–orbit coupling. The plasma frequency is Drude's, unscreened. All electrons are taken to have one mean free path λ, which isn't calculated. Correlations that make electrons heavier are left out."], "values": {"plasma_frequency_eV": 3.03, "rms_fermi_velocity_1e5_m_per_s": 4.3, "resistivity_times_mean_free_path_1e-16_ohm_m2": 25.9, "lowest_plasma_frequency_eV": 2.81, "highest_plasma_frequency_eV": 3.36, "resistivity_times_mean_free_path_along_best_axis_1e-16_ohm_m2": 23.6, "resistivity_times_mean_free_path_along_worst_axis_1e-16_ohm_m2": 27.6}, "structure": {"cell": {"a": 5.754, "b": 5.609, "c": 5.748, "beta": 104.4}, "sites": [["Ni", "4e", 0.2372, 0.01, 0.2452], ["As", "4e", 0.3482, 0.6247, 0.1518], ["P", "4e", 0.1443, 0.1264, 0.8555]], "relaxed_in": "r²SCAN", "starting_structure": "a calculated one from the Alexandria database"}, "ground_state": {"method": "r²SCAN", "program": "dft", "energy_above_hull_meV_per_atom": 17, "magnetic_order": "none"}, "notes_on_the_results": {"notes": ["The plasma frequency is 3.36 eV at 2° from [101], 2.90 at 2° from [10−1] and 2.81 along b, with a root mean square of 3.03. On their own k-mesh, these sums have 0.29 states per eV and atom at the Fermi level.", "The resistivity times λ is 23.6 × 10⁻¹⁶ Ω m² at 5° from [101], 26.8 along b and 27.6 at 5° from [10−1], with a harmonic mean of 25.9."]}, "run_times": {"this_property": ["r²SCAN single point with band energies, 9 runs (12 atoms, 240 k-points): from 10 s (bands at 126 k-points) to 29 s (bands at 784 k-points) on 16 vCPUs (AMD EPYC), summing to 3.3 min.", "BoltzTraP2, band interpolation and Boltzmann transport, 4 runs (12 atoms): from 5 s (7 bands, 126 irreducible k-points) to 27 s (8 bands, 2,353 irreducible k-points) on 4 vCPUs (AMD EPYC), summing to 44 s.", "Together these used 56 vCPU-minutes."]}}